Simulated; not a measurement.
{"formula": "Cr2Pd9In", "space_group": "P4/mmm", "property": "Bader charges", "method": {"name": "r²SCAN, with Bader's analysis of the density", "program": "our DFT code", "known_error": "In our tests on over 100 crystals, our DFT code's and VASP's mean charges of an element differed by 0.01 e in the median, and by about 0.3 e at most, in perchlorates, where our DFT code's match a calculation with all the electrons."}, "notes": ["A Bader charge is not an oxidation state: in a salt it's usually smaller, and in an alloy it also counts how the atoms share the space.", "Our own script averages the atoms' charges, and gives any maximum of the density on a bond between two like atoms of a non-metal or metalloid to those atoms.", "Electrons between the atoms, as in an electride, count as an atom's unless the density has a maximum there.", "The remaining notes are on the crystal's structure and ground state.", "r²SCAN puts the magnetic metals Cr, Fe and Co too low in energy beside many of their compounds, so one that has been made can seem unstable, most of all where that element is among its competing phases.", "r²SCAN can give a metal moments that are too large, or that the real one lacks, and can choose the wrong order."], "structure": {"cell": {"a": 3.925, "c": 11.797}, "sites": [["Cr", "2g", 0, 0, 0.3373], ["Pd", "1c", 0.5, 0.5, 0], ["Pd", "2e", 0, 0.5, 0.5], ["Pd", "2h", 0.5, 0.5, 0.3374], ["Pd", "4i", 0, 0.5, 0.174], ["In", "1a", 0, 0, 0]], "relaxed_in": "r²SCAN", "starting_structure": "a calculated one from the Alexandria database"}, "values": {"mean_charges_e": {"Cr": 1.02, "Pd": -0.32, "In": 0.85}, "mean_basin_volumes_Å3": {"Cr": 10.8, "Pd": 16.2, "In": 14.4}}, "ground_state": {"method": "r²SCAN", "program": "our DFT code", "energy_above_hull_meV_per_atom": 10, "magnetic_order": "antiferromagnetic"}, "run_times": {"this_property": ["Our DFT code, r²SCAN single point with Bader charges (24 atoms, 243 k-points, spin-polarised): 56 s on 16 vCPUs (AMD EPYC)."]}}